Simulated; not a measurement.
{"formula": "MgCd4Se5", "space_group": "R3m", "property": "piezoelectric response", "method": {"name": "r²SCAN+rVV10, from the Berry phases and stresses of strained cells, the Born charges and the vibrations at Γ, at 0 K, with the response to a field in r²SCAN", "program": "dft", "known_error": "In our tests of r²SCAN on three crystals like wurtzite, d₃₃ was 2 to 20% from the measured one, and a soft crystal's coefficients, or those whose electrons' and atoms' parts largely cancel, can be much further off."}, "notes": ["The coefficients are the independent ones of one domain, in Voigt's notation, with x along a and y in the plane of a and b. e is for a held strain, and d for a free crystal.", "The remaining notes are on the crystal's structure and ground state.", "The gap in r²SCAN+rVV10 is typically 20 to 30% too narrow, by our tests."], "values": {"largest_longitudinal_e_C_per_m2": 0.27, "largest_longitudinal_d_pC_per_N": 6.0, "largest_shear_d_pC_per_N": 10.2, "size_of_hydrostatic_d_pC_per_N": 0.1, "largest_longitudinal_g_mV_m_per_N": 73.7, "largest_thickness_coupling_k2_percent": 1.1, "largest_shear_thickness_coupling_k2_percent": 2.8, "largest_clamped_film_e31f_C_per_m2": 0.25, "largest_harvesting_figure_GPa": 0.8, "e_C_per_m2": {"e15": 0.12, "e22": 0.18, "e31": 0.13, "e33": -0.27}, "d_pC_per_N": {"d15": 4.8, "d22": 4.4, "d31": 3.0, "d33": -6.0}, "elastic_constants_GPa": {"C11": 78.2, "C12": 43.2, "C13": 38.5, "C33": 82.9, "C44": 12.8, "C14": -6.6}}, "structure": {"cell": {"a": 4.291, "c": 52.52}, "sites": [["Mg", "3a", 0, 0, 0], ["Cd", "3a", 0, 0, 0.1998], ["Cd", "3a", 0, 0, 0.3981], ["Cd", "3a", 0, 0, 0.6005], ["Cd", "3a", 0, 0, 0.7991], ["Se", "3a", 0, 0, 0.1495], ["Se", "3a", 0, 0, 0.3477], ["Se", "3a", 0, 0, 0.5503], ["Se", "3a", 0, 0, 0.7488], ["Se", "3a", 0, 0, 0.9512]], "relaxed_in": "r²SCAN+rVV10", "starting_structure": "a calculated one from the Alexandria database"}, "ground_state": {"method": "r²SCAN+rVV10", "program": "dft", "energy_above_hull_meV_per_atom": 7, "magnetic_order": "none"}, "notes_on_the_results": {"notes": ["The longitudinal e is largest in size along c, at −0.27 C/m². Of that, +0.67 comes from the electrons with the atoms held, and −0.94 from the atoms' shifts, to which the vibration at 176 cm⁻¹ (66% Se and 32% Cd, by kinetic energy) gives −0.71.", "A plate's most nearly longitudinal thickness vibration has a coupling k² of up to 1.1%, with the plate's normal along c. Along it, the static permittivity with the cell held is 9.0, and the stiffness against stretching is 83 GPa. A shear thickness vibration's k² is up to 2.8%, with the normal along (x, y, z) = (0.00, 0.58, 0.81).", "In a film that its substrate holds in the plane, the transverse coefficient e₃₁,f, which is the charge on its faces for a stretch in the plane, is up to 0.25 C/m² in size, with the film's normal along (x, y, z) = (0.00, 0.94, 0.33). The harvesting figure e₃₁,f²/ε is up to 0.8 GPa, with the normal along c, where the film's relative permittivity is 9.1.", "In size, the largest longitudinal d is 6.0 pC/N, along c. The largest voltage coefficient g of a plate with electrodes on its faces, which is d over the free crystal's permittivity, both along its normal, is 73.7 mV m/N, along c. The largest shear coefficient of any cut is 10.2 pC/N in size, with the field along (x, y, z) = (0.00, 0.59, 0.81), and the shear in a plane that contains the field. The hydrostatic coefficient, which is the polarisation that an equal pressure on all sides gives, is 0.1 pC/N in size. For a field along the polar axis, in whichever sense gives the larger result, the least of the three principal strain coefficients is −3.0 pC/N."]}, "run_times": {"this_property": ["r²SCAN+rVV10 finite-difference Γ-point phonons with their ground state (10 atoms, 100 k-points): 8.8 min on 16 vCPUs (Intel Xeon).", "r²SCAN DFPT permittivity and Born charges with their ground state (10 atoms, 100 k-points, 240-point k-mesh for the field's response in a reduced basis): 3.8 min on 16 vCPUs (AMD EPYC).", "r²SCAN+rVV10 single point with Berry-phase polarisation, 5 runs (10 atoms, 8×8×8 k-mesh): 52 s to 2.7 min each on 16 vCPUs, summing to 9.3 min.", "Together these used 5.9 vCPU-hours."]}}